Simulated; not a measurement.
{"formula": "Li3Mg2IrO6", "space_group": "C2/m", "property": "Bader charges", "method": {"name": "r²SCAN, with Bader's analysis of the density", "program": "our DFT code", "known_error": "In our tests on over 100 crystals, our DFT code's and VASP's mean charges of an element differed by 0.01 e in the median, and by about 0.3 e at most, in perchlorates, where our DFT code's match a calculation with all the electrons."}, "notes": ["Sites are numbered by element in the order of the structure's list, and are given only where an element's atoms differ by 0.05 e or more.", "A Bader charge is not an oxidation state: in a salt it's usually smaller, and in an alloy it also counts how the atoms share the space.", "Our own script averages the atoms' charges, and gives any maximum of the density on a bond between two like atoms of a non-metal or metalloid to those atoms.", "The values leave out spin–orbit coupling.", "The remaining notes are on the crystal's structure and ground state.", "The ground state's two gaps alone don't show whether spin–orbit coupling has inverted the bands.", "With spin–orbit coupling a gap in r²SCAN is usually too narrow, unless the bands are inverted, so it needn't be nearer the real one than the gap without.", "The magnetic orders were compared without spin–orbit coupling, which is strong on Ir, and can change which is lowest.", "r²SCAN can choose the wrong magnetic order, or give one to a crystal that really has none."], "caution": "The crystal's structure or ground state is in some doubt; see the notes after the results.", "structure": {"cell": {"a": 5.121, "b": 8.94, "c": 5.092, "beta": 109.22}, "sites": [["Li", "2a", 0, 0, 0], ["Li", "4g", 0, 0.331, 0], ["Mg", "4h", 0, 0.1691, 0.5], ["Ir", "2d", 0, 0.5, 0.5], ["O", "4i", 0.2592, 0, 0.7254], ["O", "8j", 0.2377, 0.3388, 0.7341]], "relaxed_in": "r²SCAN", "starting_structure": "a calculated one, made by putting other elements into a structure from the Materials Project or the Crystallography Open Database and relaxing it with the learned potential PET-OMat"}, "values": {"mean_charges_e": {"Li": 0.91, "Mg": 1.74, "Ir": 1.94, "O": -1.36}, "charges_of_unlike_sites_e": {"O1": -1.32, "O2": -1.38}, "mean_basin_volumes_Å3": {"Li": 3.0, "Mg": 4.4, "Ir": 11.2, "O": 13.5}}, "ground_state": {"method": "r²SCAN", "program": "our DFT code", "energy_above_hull_meV_per_atom": 12, "magnetic_order": "antiferromagnetic"}, "notes_on_the_results": {"notes": ["The remaining notes are on the crystal's structure and ground state.", "Without a U, the gap in r²SCAN of a compound with moments on an open d shell can be several times too narrow.", "By the formula's charges, its Ir has four 5d electrons, and in an octahedron spin–orbit coupling usually leaves such an ion with no moment (J = 0). So the real crystal may well have no moments on Ir, and no order of them. In our tests K₂OsBr₆ and Ba₂YIrO₆ kept their moments even with the coupling, though both are really non-magnetic (Warzanowski et al., doi:10.1103/PhysRevB.108.125120, 2023; and Hammerath et al., arXiv:1707.06027, 2017)."]}, "run_times": {"this_property": ["Our DFT code, r²SCAN single point with Bader charges (24 atoms, 500 k-points, spin-polarised): 56 s on 16 vCPUs (Intel Xeon)."]}}